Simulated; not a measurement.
{"formula": "Li2IrO3", "space_group": "C2/m", "property": "the elastic constants, and the bulk, shear and Young's moduli", "method": {"name": "small strains, starting from the crystal as relaxed in AM05", "program": "VASP 6.6.1", "run_in": "AM05", "as_run": ["VASP strained the relaxed crystal, in AM05."], "by_quantity": ["bulk modulus: AM05, Hill's mean"], "in_general": "The cell is strained slightly along each independent direction, its atoms are relaxed, and the elastic constants are read from the stresses, in the ground state's own method and magnetic order. The moduli are Hill's means for a dense polycrystal at 0 K. They say how a perfect crystal gives at first, and nothing of when it yields or breaks. Our DFT code, VASP or ABINIT gives the forces and stresses, and our own scripts fit the constants to them. Outside our DFT code they also relax the atoms, and they correct VASP's stress for its cutoff."}, "notes": ["VASP strained the relaxed crystal, in AM05."], "structure": {"cell": {"a": 5.299, "b": 8.406, "c": 5.161, "beta": 110.44}, "sites": [["Li", "2a", 0, 0, 0], ["Li", "2d", 0, 0.5, 0.5], ["Li", "4g", 0, 0.3374, 0], ["Ir", "4h", 0, 0.1553, 0.5], ["O", "4i", 0.2579, 0, 0.7594], ["O", "8j", 0.2567, 0.175, 0.282]], "relaxed_in": "AM05", "starting_structure": "a calculated one from the Open Quantum Materials Database"}, "values": {"bulk_modulus_in_GPa": 123, "shear_modulus_in_GPa": 60, "Young's_modulus_in_GPa": 154}, "notes_on_the_results": {"notes": ["Elastic constants in GPa (atoms relaxed under strains of about 1%, x along a and y in the plane of a and b): C₁₁ = 234, C₁₂ = 92.3, C₁₃ = 75.8, C₂₂ = 298, C₂₃ = 51.4, C₃₃ = 183, C₄₄ = 52.2, C₅₅ = 38.8, C₆₆ = 65.9, C₁₅ = 25.7, C₂₅ = −9.1, C₃₅ = 13.5, C₄₆ = 2.7.", "A polycrystal, by Hill's mean: bulk modulus 123 GPa, shear modulus 59.8 GPa, Young's modulus 154 GPa, Poisson's ratio 0.29."]}, "run_times": {"this_calculation": ["The learned potential PET-OMat, finite-difference Hessian to precondition DFT's relaxation, 8 runs (12 atoms): 12 to 14 s each on 4 vCPUs (Intel Xeon), summing to 1.8 min.", "VASP, AM05 relaxation in a fixed cell for the elastic constants, 8 runs (12 atoms, 1,584 k-points): from 8.5 min to 48 min (both of those: 4 steps) on 16 vCPUs (AMD EPYC), summing to 3.2 h.", "Together these used 51 vCPU-hours."]}}